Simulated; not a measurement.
{"fragment": "Ir(CH2CCH2)", "formula": "IrC3H4", "face": "Ir(211)", "about": "Part of a network of reactions for the thermal atomic layer deposition of Ir on itself. The slab was cut from the crystal at rev-vdW-DF2's lattice (a = 3.859 Å), and is 8.5 Å thick, with its lowest 50% of atoms held. It has (111) terraces three atoms wide, between (100) steps. In rev-vdW-DF2's tests of this slab with Cl, CO and an adatom, a finer k-mesh than the energies' moved an energy of adsorption by up to 0.008 eV (0.4%), a wider cell (where the site was the same) by 0.009 eV (0.5%), and more held layers by 0.02 eV (1.2%), where the percentages are of those energies' mean size.", "method": "Plane-wave PAW DFT. rev-vdW-DF2 made the structures and vibrations, from starts that learned potentials proposed, and r²SCAN+rVV10, optB88-vdW and RPBE are single points on those structures. optB88-vdW is close kin to rev-vdW-DF2, so their agreement shows little, and RPBE has no dispersion, so it binds large fragments too weakly. A star marks what is adsorbed. Each fragment is alone in its cell on a clean face, where a film that grows is crowded and rough. Energies are electronic, with no zero-point energy unless they say so. The slab is Ir72, with its lowest 36 atoms held, in a cell of 1.09 nm² by 25 Å, with a dipole correction. Its k-mesh is 2×2 shifted for structures and 3×3 shifted for energies, which are extrapolated from a Gaussian smearing of 0.2 eV. Each energy had a search for lower electronic states. rev-vdW-DF2's also tested for a magnet, and the other methods have spin only where it found one. Free molecules and solids were relaxed in rev-vdW-DF2 too, in cells and meshes of their own, and each method has one cutoff for them and the slab. Atoms count as bonded within 1.22 times the sum of their covalent radii plus 0.1 Å, and hollows of different stacking aren't told apart. Wavenumbers are with the slab held still, so by the reduced mass the stretch of a bond to one of its atoms is too low, by up to about half where that atom is much the lighter.", "search": "The learned potential PET-MAD relaxed 112 starts, which were made by docking it at random sites. It then tried 64 changes to the lowest. Another learned potential relaxed 144 more starts. DFT relaxed 5 of the proposed structures.", "known_errors": ["Against 9 binding energies of H, O and small molecules on Ru, Rh and Ir, derived from measurements, the mean absolute error was 0.33 eV (29% of the mean size) in rev-vdW-DF2, 0.49 (43%) in r²SCAN+rVV10, 0.33 (29%) in optB88-vdW and 0.29 (25%) in RPBE. In rev-vdW-DF2, all of them were too strong. RPBE's error is mostly that of NH₃ and two alkanes, which it binds too weakly or not at all. In rev-vdW-DF2, 7 differences between them of over 0.2 eV (0.61 on average) were 25% off, and 100% had the right sign. So rev-vdW-DF2 missed our pass mark (0.2 eV and 25%, with differences under 50% off and 85% right in sign). Trends between faces are barely tested. No measured case had a halogen, a precursor or a large ligand, or was on Mo or a compound.", "In all 26 whole reactions that were checked against tabulated enthalpies (of metal halides, carbonyls and RuO₄), all four methods put the way from the gaseous precursor to the film too far uphill, by a mean 1.6 to 1.9 eV a molecule (47% to 57% of the mean size). Their spread doesn't show this error, and how it's shared among the steps is unknown.", "A random 75 early fragments were searched again, about three times as hard and from another seed. In rev-vdW-DF2 that found a state over 0.1 eV lower (3% of a mean formation energy) in 6 of them, by at most 0.8 eV. The larger ones among them had had about 50 to 65 starts on PET-MAD, where later ones have 112."], "formation_energy_eV": {"reaction": "Ir(solid) + 3 CH4(g) → Ir(CH2CCH2)* + 4 H2(g)", "rev-vdW-DF2": 2.11, "r²SCAN+rVV10": 2.24, "optB88-vdW": 2.15, "RPBE": 3.12, "range": "1.01 eV, 42% of their mean size (0.13 eV without RPBE)", "signs": "agree"}, "in_rev-vdW-DF2": {"bonded": "Ir to 5 Ir; C to 1 Ir (×2)", "bonds_to_the_slab_Å": {"Ir1–Ir(s)": [2.59, 2.63, 2.69, 2.71, 2.72], "C2–Ir(s)": [2.15], "C5–Ir(s)": [2.01]}, "own_bonds_Å": {"C2–H3": 1.1, "C2–H4": 1.1, "Ir1–C5": 2.2, "C2–C5": 1.48, "Ir1–C6": 2.15, "C5–C6": 1.42, "C6–H7": 1.1, "C6–H8": 1.09}, "bader_charge_e": -0.12, "bader_charges_e": {"Ir1": 0.13, "C2": -0.13, "H3": 0.06, "H4": 0.04, "C5": -0.21, "C6": -0.12, "H7": 0.04, "H8": 0.06}, "work_function_eV": {"clean": 5.53, "with_it": 4.96}, "d_band_centre_of_the_bonded_atoms_when_clean_eV": -2.07, "largest_move_of_a_slab_atom_Å": 0.11, "wavenumbers_cm-1": "91 110 130 136 195 240 321 407 438 561 589 665 875 894 962 1009 1063 1278 1330 1404 2903 2966 2977 3056", "poses_and_their_eV_above_it_on_the_structures_mesh": [["Ir to 5 Ir; C to 1 Ir (×2)", 0.0], ["Ir to 5 Ir; C to 1 Ir; C to 2 Ir", 0.14], ["Ir to 5 Ir; C to 1 Ir (×3)", 0.17], ["Ir to 5 Ir; C to 2 Ir; C to 1 Ir", 0.45], ["Ir to 5 Ir; C to 1 Ir (×2)", 0.45]], "structure_Å": "Ir1 0.00 0.00 0.81; C2 1.81 -2.68 1.66; H3 2.70 -2.06 1.46; H4 1.95 -3.28 2.58; C5 0.53 -1.94 1.70; C6 0.00 -1.06 2.68; H7 0.68 -0.70 3.47; H8 -1.05 -1.12 2.98; Ir(s) -1.08 1.07 -1.34; Ir(s) 1.09 -0.69 -1.44; Ir(s) 1.36 1.87 -0.62; Ir(s) -2.50 -0.69 0.03; Ir(s) -0.47 -2.54 0.06; Ir(s) 1.70 -4.13 0.07"}, "run_times": ["a search for a fragment's poses with the learned potential PET-MAD (80 atoms): 928 s on 16 vCPUs (Intel Xeon).", "relaxations with a learned potential, and not DFT (80 atoms): 23 s on one shared H100.", "rev-vdW-DF2 relaxation of a slab, 6 runs (72 to 80 atoms): 37 to 359 s each on 16 vCPUs (AMD EPYC, Intel Xeon).", "rev-vdW-DF2 single point on a slab, with a search for lower electronic states, 3 runs (72 to 80 atoms): 23 to 1,317 s each on 16 vCPUs (AMD EPYC, Intel Xeon).", "r²SCAN+rVV10 single point on a slab, with a search for lower electronic states, 2 runs (72 to 80 atoms): 120 to 250 s each on 16 vCPUs (AMD EPYC, Intel Xeon).", "optB88-vdW single point on a slab, with a search for lower electronic states, 2 runs (72 to 80 atoms): 48 to 231 s each on 16 vCPUs (AMD EPYC, Intel Xeon).", "RPBE single point on a slab, with a search for lower electronic states, 2 runs (72 to 80 atoms): 37 to 49 s each on 16 vCPUs (AMD EPYC).", "rev-vdW-DF2 force constants of an adsorbate by finite differences in the DFT code, 2 runs (80 atoms): 453 to 565 s each on 16 vCPUs (AMD EPYC)."]}